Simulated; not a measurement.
{"material": "amorphous Be₂In₂O₅ on GaN", "family": "amorphous insulators on GaN and silicon carbide", "design": {"channel": "GaN", "host": "In", "guest": "Be", "share": 0.5, "nitrogen": 0}, "what": "one periodic stack of amorphous Be₂In₂O₅ and GaN(0001), with two interfaces", "formula": "Be30Ga120In30H18N120O84", "method": "Quenched from the melt with the learned potential PET-MAD, and partly relaxed in r²SCAN with the channel's inner planes held. The barriers use this stack's line-up, HSE06 edges for the channel, and dielectric-dependent PBE0 edges for the vibrating glass. The channel is two mirrored halves, whose backs are capped with hydrogen and face each other across a gap.", "check_against_measurements": {"summary": "Barriers for holes were compared with 18 photoemission values from three groups, mostly of simple oxides on GaN. A change of insulator within one group's values was 0.63 eV off, against 1.03 eV for predicting no change, but among the metal oxides alone it was hardly better than predicting no change. Barriers for electrons failed the same check (1.6 eV off, no better than no change), and oxynitrides, the interface's own dipole and the other properties are unchecked.", "properties": {"barrier for holes": {"bar": "missed, with an error in a change of 0.63 eV, where 0.5 was allowed and predicting no change gives 1.03", "least_change_taken_as_resolved": "0.65 eV"}}, "failed": {"barrier for electrons": "an error in a change of 1.63 eV, against a bar of 0.50 and 1.60 for predicting no change"}}, "known_limit": "Against 12 measured cases on GaN and SiC, ten of this method's conduction edges were within about 0.8 eV, as often high as low. MgO's was about 3 eV too low, and that of an oxide of Al and Ti 1.5 eV too high. So a change in the barrier for electrons between insulators was no better than predicting none.", "caveats": ["By our own rule, a cell is partly crystallised if its cations' strongest Bragg peak is over half a perfect crystal's. Glassy ones have 0.15 to 0.4 of it, and some lie between.", "The hybrid's gaps of these glasses can miss those of real films by about 2 eV either way. Silica's is 9.9 eV against a measured 8.9 (Afanas'ev and Stesmans, 2000), and MgO's barriers on GaN are 2.3 eV for holes and 0.1 for electrons, against a measured 1.2 and 2.8 (Supardan and colleagues, 2019)."], "quench_ps": 13.8, "partly_crystallised": false, "strongest_bragg_peak_of_the_cations": 0.129, "barriers_ev": {"electrons": -0.666, "holes": 1.425}, "r2scan_gap_at_one_k_point_ev": 1.845, "largest_force_left_ev_angstrom": 0.081, "structure_from_learned_potential": {"lattice_angstrom": [[9.567, 5.524, 0.0], [-9.567, 5.524, 0.0], [0.0, 0.0, 46.535]], "sites_fractional": [["Ga", 0.9954, 0.4996, 0.6029], ["Ga", 0.1636, 0.8301, 0.6068], ["Ga", 0.9953, 0.9963, 0.5998], ["Ga", 0.1634, 0.3306, 0.6007], ["Ga", 0.3313, 0.664, 0.6038], ["Ga", 0.3353, 0.1675, 0.5997], ["Ga", 0.5038, 0.4987, 0.6023], ["Ga", 0.6624, 0.8328, 0.6041], ["Ga", 0.4956, 0.0012, 0.6029], ["Ga", 0.6658, 0.3334, 0.6028], ["Ga", 0.8341, 0.6697, 0.6038], ["Ga", 0.8316, 0.172, 0.6036], ["N", 0.1652, 0.6655, 0.5904], ["N", 0.3267, 0.9939, 0.5895], ["N", 0.1646, 0.1642, 0.5879], ["N", 0.3352, 0.4986, 0.5894], ["N", 0.4964, 0.8327, 0.59], ["N", 0.5026, 0.3345, 0.5877], ["N", 0.6684, 0.6708, 0.5895], ["N", 0.8276, 0.0017, 0.5898], ["N", 0.6629, 0.1664, 0.5887], ["N", 0.831, 0.502, 0.5893], ["N", 0.002, 0.8316, 0.5887], ["N", 0.9972, 0.3351, 0.5886], ["Ga", 0.1665, 0.6669, 0.548], ["Ga", 0.3317, 0.9975, 0.5474], ["Ga", 0.1665, 0.1663, 0.5463], ["Ga", 0.3341, 0.5003, 0.5473], ["Ga", 0.4996, 0.8332, 0.5477], ["Ga", 0.5013, 0.3341, 0.5464], ["Ga", 0.6677, 0.6679, 0.5475], ["Ga", 0.8317, 0.0002, 0.5474], ["Ga", 0.6662, 0.1667, 0.5472], ["Ga", 0.833, 0.5005, 0.5474], ["Ga", 0.001, 0.8322, 0.5473], ["Ga", 0.999, 0.3335, 0.547], ["N", 0.0, 0.5, 0.5334], ["N", 0.1667, 0.8333, 0.5334], ["N", 0.0, 0.0, 0.5334], ["N", 0.1667, 0.3333, 0.5334], ["N", 0.3333, 0.6667, 0.5334], ["N", 0.3333, 0.1667, 0.5334], ["N", 0.5, 0.5, 0.5334], ["N", 0.6667, 0.8333, 0.5334], ["N", 0.5, 0.0, 0.5334], ["N", 0.6667, 0.3333, 0.5334], ["N", 0.8333, 0.6667, 0.5334], ["N", 0.8333, 0.1667, 0.5334], ["Ga", 0.0, 0.5, 0.4913], ["Ga", 0.1667, 0.8333, 0.4913], ["Ga", 0.0, 0.0, 0.4913], ["Ga", 0.1667, 0.3333, 0.4913], ["Ga", 0.3333, 0.6667, 0.4913], ["Ga", 0.3333, 0.1667, 0.4913], ["Ga", 0.5, 0.5, 0.4913], ["Ga", 0.6667, 0.8333, 0.4913], ["Ga", 0.5, 0.0, 0.4913], ["Ga", 0.6667, 0.3333, 0.4913], ["Ga", 0.8333, 0.6667, 0.4913], ["Ga", 0.8333, 0.1667, 0.4913], ["N", 0.1667, 0.6667, 0.4776], ["N", 0.3333, 1.0, 0.4776], ["N", 0.1667, 0.1667, 0.4776], ["N", 0.3333, 0.5, 0.4776], ["N", 0.5, 0.8333, 0.4776], ["N", 0.5, 0.3333, 0.4776], ["N", 0.6667, 0.6667, 0.4776], ["N", 0.8333, 1.0, 0.4776], ["N", 0.6667, 0.1667, 0.4776], ["N", 0.8333, 0.5, 0.4776], ["N", 0.0, 0.8333, 0.4776], ["N", 1.0, 0.3333, 0.4776], ["Ga", 0.1667, 0.6667, 0.4355], ["Ga", 0.3333, 1.0, 0.4355], ["Ga", 0.1667, 0.1667, 0.4355], ["Ga", 0.3333, 0.5, 0.4355], ["Ga", 0.5, 0.8333, 0.4355], ["Ga", 0.5, 0.3333, 0.4355], ["Ga", 0.6667, 0.6667, 0.4355], ["Ga", 0.8333, 1.0, 0.4355], ["Ga", 0.6667, 0.1667, 0.4355], ["Ga", 0.8333, 0.5, 0.4355], ["Ga", 0.0, 0.8333, 0.4355], ["Ga", 1.0, 0.3333, 0.4355], ["N", 0.0, 0.5, 0.4217], ["N", 0.1667, 0.8333, 0.4217], ["N", 0.0, 0.0, 0.4217], ["N", 0.1667, 0.3333, 0.4217], ["N", 0.3333, 0.6667, 0.4217], ["N", 0.3333, 0.1667, 0.4217], ["N", 0.5, 0.5, 0.4217], ["N", 0.6667, 0.8333, 0.4217], ["N", 0.5, 0.0, 0.4217], ["N", 0.6667, 0.3333, 0.4217], ["N", 0.8333, 0.6667, 0.4217], ["N", 0.8333, 0.1667, 0.4217], ["Ga", 0.0, 0.5, 0.3797], ["Ga", 0.1667, 0.8333, 0.3797], ["Ga", 0.0, 0.0, 0.3797], ["Ga", 0.1667, 0.3333, 0.3797], ["Ga", 0.3333, 0.6667, 0.3797], ["Ga", 0.3333, 0.1667, 0.3797], ["Ga", 0.5, 0.5, 0.3797], ["Ga", 0.6667, 0.8333, 0.3797], ["Ga", 0.5, 0.0, 0.3797], ["Ga", 0.6667, 0.3333, 0.3797], ["Ga", 0.8333, 0.6667, 0.3797], ["Ga", 0.8333, 0.1667, 0.3797], ["N", 0.1667, 0.6667, 0.3659], ["N", 0.3333, 1.0, 0.3659], ["N", 0.1667, 0.1667, 0.3659], ["N", 0.3333, 0.5, 0.3659], ["N", 0.5, 0.8333, 0.3659], ["N", 0.5, 0.3333, 0.3659], ["N", 0.6667, 0.6667, 0.3659], ["N", 0.8333, 1.0, 0.3659], ["N", 0.6667, 0.1667, 0.3659], ["N", 0.8333, 0.5, 0.3659], ["N", 0.0, 0.8333, 0.3659], ["N", 1.0, 0.3333, 0.3659], ["H", 0.3333, 1.0, 0.344], ["H", 0.1667, 0.1667, 0.344], ["H", 0.3333, 0.5, 0.344], ["H", 0.5, 0.8333, 0.344], ["H", 0.6667, 0.6667, 0.344], ["H", 0.6667, 0.1667, 0.344], ["H", 0.8333, 0.5, 0.344], ["H", 0.0, 0.8333, 0.344], ["H", 1.0, 0.3333, 0.344], ["Ga", 0.999, 0.4968, 0.9986], ["Ga", 0.1751, 0.832, 0.9987], ["Ga", 0.0074, 0.0018, 0.0038], ["Ga", 0.1701, 0.3318, 0.9996], ["Ga", 0.336, 0.6696, 0.0011], ["Ga", 0.3339, 0.1672, 0.0008], ["Ga", 0.5024, 0.4967, 0.0012], ["Ga", 0.6722, 0.8333, 0.0004], ["Ga", 0.5036, 0.0015, 0.997], ["Ga", 0.665, 0.3302, 0.0001], ["Ga", 0.8357, 0.6642, 0.9982], ["Ga", 0.8388, 0.1604, 0.9991], ["N", 0.1653, 0.6628, 0.0136], ["N", 0.3377, 0.0005, 0.0132], ["N", 0.1705, 0.1693, 0.0158], ["N", 0.3353, 0.501, 0.0134], ["N", 0.5057, 0.8369, 0.0134], ["N", 0.5016, 0.3312, 0.0152], ["N", 0.6705, 0.6651, 0.0135], ["N", 0.8372, 0.9976, 0.0154], ["N", 0.6713, 0.1645, 0.012], ["N", 0.8332, 0.4976, 0.0131], ["N", 0.0047, 0.8298, 0.0129], ["N", 0.002, 0.3319, 0.013], ["Ga", 0.1657, 0.6659, 0.0555], ["Ga", 0.3342, 0.0001, 0.0551], ["Ga", 0.1679, 0.1679, 0.0567], ["Ga", 0.3334, 0.5001, 0.0555], ["Ga", 0.5012, 0.8347, 0.0553], ["Ga", 0.5002, 0.333, 0.0562], ["Ga", 0.6678, 0.6668, 0.0555], ["Ga", 0.8334, 0.0001, 0.0564], ["Ga", 0.667, 0.1658, 0.0548], ["Ga", 0.8333, 0.4997, 0.0552], ["Ga", 0.0006, 0.8319, 0.0553], ["Ga", 0.0003, 0.3331, 0.0551], ["N", 0.0, 0.5, 0.0696], ["N", 0.1667, 0.8333, 0.0696], ["N", 0.0, 0.0, 0.0696], ["N", 0.1667, 0.3333, 0.0696], ["N", 0.3333, 0.6667, 0.0696], ["N", 0.3333, 0.1667, 0.0696], ["N", 0.5, 0.5, 0.0696], ["N", 0.6667, 0.8333, 0.0696], ["N", 0.5, 0.0, 0.0696], ["N", 0.6667, 0.3333, 0.0696], ["N", 0.8333, 0.6667, 0.0696], ["N", 0.8333, 0.1667, 0.0696], ["Ga", 0.0, 0.5, 0.1116], ["Ga", 0.1667, 0.8333, 0.1116], ["Ga", 0.0, 0.0, 0.1116], ["Ga", 0.1667, 0.3333, 0.1116], ["Ga", 0.3333, 0.6667, 0.1116], ["Ga", 0.3333, 0.1667, 0.1116], ["Ga", 0.5, 0.5, 0.1116], ["Ga", 0.6667, 0.8333, 0.1116], ["Ga", 0.5, 0.0, 0.1116], ["Ga", 0.6667, 0.3333, 0.1116], ["Ga", 0.8333, 0.6667, 0.1116], ["Ga", 0.8333, 0.1667, 0.1116], ["N", 0.1667, 0.6667, 0.1254], ["N", 0.3333, 1.0, 0.1254], ["N", 0.1667, 0.1667, 0.1254], ["N", 0.3333, 0.5, 0.1254], ["N", 0.5, 0.8333, 0.1254], ["N", 0.5, 0.3333, 0.1254], ["N", 0.6667, 0.6667, 0.1254], ["N", 0.8333, 1.0, 0.1254], ["N", 0.6667, 0.1667, 0.1254], ["N", 0.8333, 0.5, 0.1254], ["N", 0.0, 0.8333, 0.1254], ["N", 1.0, 0.3333, 0.1254], ["Ga", 0.1667, 0.6667, 0.1674], ["Ga", 0.3333, 1.0, 0.1674], ["Ga", 0.1667, 0.1667, 0.1674], ["Ga", 0.3333, 0.5, 0.1674], ["Ga", 0.5, 0.8333, 0.1674], ["Ga", 0.5, 0.3333, 0.1674], ["Ga", 0.6667, 0.6667, 0.1674], ["Ga", 0.8333, 1.0, 0.1674], ["Ga", 0.6667, 0.1667, 0.1674], ["Ga", 0.8333, 0.5, 0.1674], ["Ga", 0.0, 0.8333, 0.1674], ["Ga", 1.0, 0.3333, 0.1674], ["N", 0.0, 0.5, 0.1812], ["N", 0.1667, 0.8333, 0.1812], ["N", 0.0, 0.0, 0.1812], ["N", 0.1667, 0.3333, 0.1812], ["N", 0.3333, 0.6667, 0.1812], ["N", 0.3333, 0.1667, 0.1812], ["N", 0.5, 0.5, 0.1812], ["N", 0.6667, 0.8333, 0.1812], ["N", 0.5, 0.0, 0.1812], ["N", 0.6667, 0.3333, 0.1812], ["N", 0.8333, 0.6667, 0.1812], ["N", 0.8333, 0.1667, 0.1812], ["Ga", 0.0, 0.5, 0.2232], ["Ga", 0.1667, 0.8333, 0.2232], ["Ga", 0.0, 0.0, 0.2232], ["Ga", 0.1667, 0.3333, 0.2232], ["Ga", 0.3333, 0.6667, 0.2232], ["Ga", 0.3333, 0.1667, 0.2232], ["Ga", 0.5, 0.5, 0.2232], ["Ga", 0.6667, 0.8333, 0.2232], ["Ga", 0.5, 0.0, 0.2232], ["Ga", 0.6667, 0.3333, 0.2232], ["Ga", 0.8333, 0.6667, 0.2232], ["Ga", 0.8333, 0.1667, 0.2232], ["N", 0.1667, 0.6667, 0.237], ["N", 0.3333, 1.0, 0.237], ["N", 0.1667, 0.1667, 0.237], ["N", 0.3333, 0.5, 0.237], ["N", 0.5, 0.8333, 0.237], ["N", 0.5, 0.3333, 0.237], ["N", 0.6667, 0.6667, 0.237], ["N", 0.8333, 1.0, 0.237], ["N", 0.6667, 0.1667, 0.237], ["N", 0.8333, 0.5, 0.237], ["N", 0.0, 0.8333, 0.237], ["N", 1.0, 0.3333, 0.237], ["H", 0.3333, 1.0, 0.2589], ["H", 0.1667, 0.1667, 0.2589], ["H", 0.3333, 0.5, 0.2589], ["H", 0.5, 0.8333, 0.2589], ["H", 0.6667, 0.6667, 0.2589], ["H", 0.6667, 0.1667, 0.2589], ["H", 0.8333, 0.5, 0.2589], ["H", 0.0, 0.8333, 0.2589], ["H", 1.0, 0.3333, 0.2589], ["O", 0.5403, 0.8127, 0.8634], ["O", 0.7165, 0.5348, 0.7232], ["O", 0.5602, 0.0627, 0.6999], ["O", 0.7217, 0.8535, 0.9624], ["O", 0.6425, 0.4256, 0.8195], ["In", 0.7578, 0.1075, 0.7988], ["In", 0.6592, 0.0086, 0.6628], ["O", 0.9732, 0.4693, 0.9591], ["O", 0.7974, 0.2825, 0.9164], ["O", 0.6296, 0.6299, 0.7868], ["O", 0.3515, 0.1893, 0.6386], ["In", 0.9949, 0.3132, 0.9379], ["In", 0.0013, 0.9998, 0.8872], ["O", 0.6299, 0.3243, 0.9608], ["O", 0.4587, 0.5784, 0.83], ["In", 0.489, 0.1775, 0.7737], ["O", 0.8215, 0.8492, 0.7513], ["Be", 0.5204, 0.8412, 0.8986], ["In", 0.656, 0.8563, 0.7312], ["In", 0.758, 0.1909, 0.7211], ["O", 0.153, 0.1425, 0.9158], ["O", 0.9176, 0.4176, 0.8466], ["O", 0.8092, 0.1949, 0.6426], ["O", 0.9732, 0.4918, 0.6436], ["O", 0.247, 0.3036, 0.8057], ["Be", 0.348, 0.8355, 0.9468], ["In", 0.8049, 0.4691, 0.9357], ["Be", 0.4802, 0.8808, 0.7768], ["In", 0.1824, 0.3086, 0.7658], ["In", 0.3586, 0.7014, 0.836], ["O", 0.3151, 0.4898, 0.9042], ["O", 0.7099, 0.2965, 0.7523], ["Be", 0.8985, 0.0108, 0.7634], ["Be", 0.5207, 0.6552, 0.8012], ["O", 0.5572, 0.2036, 0.8805], ["O", 0.5818, 0.7293, 0.912], ["In", 0.3221, 0.3076, 0.8967], ["O", 0.3164, 0.8835, 0.8465], ["O", 0.4683, 0.8585, 0.743], ["In", 0.4864, 0.63, 0.6653], ["In", 0.1371, 0.8943, 0.832], ["Be", 0.9546, 0.4983, 0.6963], ["O", 0.324, 0.636, 0.6434], ["O", 0.3018, 0.8329, 0.7005], ["O", 0.8324, 0.3472, 0.69], ["O", 0.3469, 0.6973, 0.9619], ["O", 0.0726, 0.8359, 0.7386], ["O", 0.6424, 0.9988, 0.8987], ["In", 0.2012, 0.768, 0.8865], ["O", 0.6445, 0.8267, 0.6448], ["Be", 0.6823, 0.9746, 0.8665], ["O", 0.5164, 0.3388, 0.6857], ["Be", 0.2173, 0.3084, 0.704], ["Be", 0.2131, 0.8607, 0.6775], ["In", 0.4556, 0.138, 0.6717], ["O", 0.0932, 0.5011, 0.7041], ["O", 0.909, 0.8819, 0.6885], ["Be", 0.9282, 0.0287, 0.695], ["O", 0.8614, 0.1292, 0.9604], ["O", 0.4671, 0.7605, 0.7958], ["Be", 0.481, 0.3272, 0.9513], ["O", 0.4838, 0.9881, 0.957], ["In", 0.5947, 0.6501, 0.8681], ["Be", 0.7133, 0.8153, 0.9306], ["In", 0.8268, 0.7833, 0.7988], ["O", 0.1301, 0.5302, 0.8146], ["O", 0.045, 0.3349, 0.895], ["In", 0.4982, 0.09, 0.8428], ["Be", 0.1931, 0.4428, 0.8812], ["Be", 0.9863, 0.6614, 0.6562], ["O", 0.7828, 0.0651, 0.7547], ["In", 0.1665, 0.1422, 0.6572], ["O", 0.2338, 0.343, 0.8595], ["O", 0.8646, 0.9907, 0.8025], ["O", 0.5132, 0.4286, 0.8703], ["Be", 0.0712, 0.5596, 0.8447], ["Be", 0.942, 0.0643, 0.8337], ["In", 0.5866, 0.1269, 0.9225], ["Be", 0.5858, 0.3607, 0.8906], ["O", 0.3276, 0.1996, 0.9624], ["O", 0.2181, 0.5075, 0.7603], ["Be", 0.9828, 0.3697, 0.8191], ["O", 0.8706, 0.6984, 0.643], ["O", 0.5009, 0.4839, 0.9616], ["In", 0.8821, 0.7292, 0.7183], ["Be", 0.1539, 0.2845, 0.832], ["In", 0.4302, 0.3646, 0.8287], ["Be", 0.6559, 0.4973, 0.7891], ["O", 0.8677, 0.9076, 0.9218], ["O", 0.5449, 0.5082, 0.6414], ["O", 0.8483, 0.0251, 0.8638], ["O", 0.1655, 0.7005, 0.7689], ["Be", 0.1654, 0.5744, 0.7832], ["In", 0.4152, 0.5843, 0.9399], ["Be", 0.814, 0.3377, 0.6556], ["In", 0.1866, 0.0481, 0.7287], ["O", 0.1979, 0.5873, 0.8671], ["In", 0.238, 0.6676, 0.7292], ["O", 0.8607, 0.6623, 0.9581], ["In", 0.0291, 0.8475, 0.9414], ["O", 0.5523, 0.6673, 0.708], ["O", 0.4896, 0.0078, 0.6426], ["Be", 0.9098, 0.844, 0.6564], ["O", 0.0559, 0.1014, 0.7551], ["O", 0.0313, 0.8243, 0.7946], ["O", 0.3723, 0.8204, 0.9121], ["O", 0.6747, 0.3462, 0.643], ["O", 0.6898, 0.0962, 0.843], ["O", 0.1969, 0.8314, 0.9588], ["O", 0.3923, 0.1542, 0.8157], ["O", 0.2352, 0.0166, 0.6845], ["In", 0.8537, 0.2407, 0.874], ["Be", 0.4231, 0.9542, 0.7209], ["In", 0.502, 0.4546, 0.7201], ["O", 0.5398, 0.029, 0.7912], ["O", 0.0841, 0.8581, 0.8987], ["O", 0.3047, 0.4407, 0.6867], ["O", 0.7848, 0.0246, 0.6991], ["O", 0.3744, 0.0515, 0.74], ["O", 0.747, 0.4911, 0.8938], ["O", 0.4895, 0.3159, 0.9184], ["Be", 0.7034, 0.4437, 0.7491], ["O", 0.0398, 0.686, 0.8503], ["Be", 0.1775, 0.1732, 0.9502], ["O", 0.2954, 0.2916, 0.7303], ["In", 0.1487, 0.4672, 0.6633], ["O", 0.5429, 0.3856, 0.764], ["In", 0.81, 0.5388, 0.8504], ["Be", 0.5859, 0.4085, 0.657], ["O", 0.1434, 0.794, 0.647], ["O", 0.9704, 0.6416, 0.6896], ["Be", 0.817, 0.3916, 0.777], ["O", 0.9872, 0.9822, 0.6391], ["O", 0.7828, 0.7157, 0.8446], ["O", 0.0306, 0.0191, 0.9638], ["O", 0.8076, 0.5259, 0.7758], ["Be", 0.0854, 0.7808, 0.768], ["O", 0.1325, 0.3007, 0.6393], ["O", 0.0803, 0.1643, 0.6958], ["O", 0.9965, 0.2347, 0.8291], ["O", 0.0693, 0.03, 0.8443], ["O", 0.1659, 0.3144, 0.9597], ["Be", 0.8725, 0.9932, 0.9527], ["O", 0.8861, 0.3229, 0.7922]]}, "structure_after_r2scan": {"lattice_angstrom": [[9.567, 5.524, 0.0], [-9.567, 5.524, 0.0], [0.0, 0.0, 46.535]], "sites_fractional": [["Ga", 0.9949, 0.4997, 0.6032], ["Ga", 0.1631, 0.8301, 0.6071], ["Ga", 0.9949, 0.9963, 0.6001], ["Ga", 0.163, 0.3307, 0.601], ["Ga", 0.3304, 0.6639, 0.6038], ["Ga", 0.3341, 0.1672, 0.6], ["Ga", 0.5034, 0.499, 0.6025], ["Ga", 0.6617, 0.833, 0.6041], ["Ga", 0.4949, 0.0013, 0.6031], ["Ga", 0.6652, 0.3336, 0.603], ["Ga", 0.834, 0.67, 0.6039], ["Ga", 0.8311, 0.1721, 0.6038], ["N", 0.1645, 0.6659, 0.5906], ["N", 0.3263, 0.9942, 0.5897], ["N", 0.164, 0.1644, 0.5881], ["N", 0.3347, 0.4986, 0.5895], ["N", 0.4954, 0.8327, 0.59], ["N", 0.5018, 0.3345, 0.588], ["N", 0.668, 0.6708, 0.5896], ["N", 0.8275, 0.0019, 0.5899], ["N", 0.6626, 0.1667, 0.5889], ["N", 0.8307, 0.502, 0.5894], ["N", 0.0019, 0.8318, 0.5888], ["N", 0.9969, 0.3354, 0.5888], ["Ga", 0.1664, 0.6671, 0.5481], ["Ga", 0.3316, 0.9977, 0.5475], ["Ga", 0.1664, 0.1665, 0.5464], ["Ga", 0.3341, 0.5003, 0.5473], ["Ga", 0.4994, 0.8333, 0.5477], ["Ga", 0.5012, 0.3341, 0.5466], ["Ga", 0.6677, 0.6678, 0.5475], ["Ga", 0.8316, 0.0004, 0.5475], ["Ga", 0.666, 0.1668, 0.5473], ["Ga", 0.833, 0.5005, 0.5475], ["Ga", 0.0011, 0.8323, 0.5473], ["Ga", 0.999, 0.3337, 0.547], ["N", 0.0, 0.5, 0.5334], ["N", 0.1667, 0.8333, 0.5334], ["N", 0.0, 0.0, 0.5334], ["N", 0.1667, 0.3333, 0.5334], ["N", 0.3333, 0.6667, 0.5334], ["N", 0.3333, 0.1667, 0.5334], ["N", 0.5, 0.5, 0.5334], ["N", 0.6667, 0.8333, 0.5334], ["N", 0.5, 0.0, 0.5334], ["N", 0.6667, 0.3333, 0.5334], ["N", 0.8333, 0.6667, 0.5334], ["N", 0.8333, 0.1667, 0.5334], ["Ga", 0.0, 0.5, 0.4913], ["Ga", 0.1667, 0.8333, 0.4913], ["Ga", 0.0, 0.0, 0.4913], ["Ga", 0.1667, 0.3333, 0.4913], ["Ga", 0.3333, 0.6667, 0.4913], ["Ga", 0.3333, 0.1667, 0.4913], ["Ga", 0.5, 0.5, 0.4913], ["Ga", 0.6667, 0.8333, 0.4913], ["Ga", 0.5, 0.0, 0.4913], ["Ga", 0.6667, 0.3333, 0.4913], ["Ga", 0.8333, 0.6667, 0.4913], ["Ga", 0.8333, 0.1667, 0.4913], ["N", 0.1667, 0.6667, 0.4776], ["N", 0.3333, 1.0, 0.4776], ["N", 0.1667, 0.1667, 0.4776], ["N", 0.3333, 0.5, 0.4776], ["N", 0.5, 0.8333, 0.4776], ["N", 0.5, 0.3333, 0.4776], ["N", 0.6667, 0.6667, 0.4776], ["N", 0.8333, 1.0, 0.4776], ["N", 0.6667, 0.1667, 0.4776], ["N", 0.8333, 0.5, 0.4776], ["N", 0.0, 0.8333, 0.4776], ["N", 1.0, 0.3333, 0.4776], ["Ga", 0.1667, 0.6667, 0.4355], ["Ga", 0.3333, 1.0, 0.4355], ["Ga", 0.1667, 0.1667, 0.4355], ["Ga", 0.3333, 0.5, 0.4355], ["Ga", 0.5, 0.8333, 0.4355], ["Ga", 0.5, 0.3333, 0.4355], ["Ga", 0.6667, 0.6667, 0.4355], ["Ga", 0.8333, 1.0, 0.4355], ["Ga", 0.6667, 0.1667, 0.4355], ["Ga", 0.8333, 0.5, 0.4355], ["Ga", 0.0, 0.8333, 0.4355], ["Ga", 1.0, 0.3333, 0.4355], ["N", 0.0, 0.5, 0.4217], ["N", 0.1667, 0.8333, 0.4217], ["N", 0.0, 0.0, 0.4217], ["N", 0.1667, 0.3333, 0.4217], ["N", 0.3333, 0.6667, 0.4217], ["N", 0.3333, 0.1667, 0.4217], ["N", 0.5, 0.5, 0.4217], ["N", 0.6667, 0.8333, 0.4217], ["N", 0.5, 0.0, 0.4217], ["N", 0.6667, 0.3333, 0.4217], ["N", 0.8333, 0.6667, 0.4217], ["N", 0.8333, 0.1667, 0.4217], ["Ga", 0.0, 0.5, 0.3797], ["Ga", 0.1667, 0.8333, 0.3797], ["Ga", 0.0, 0.0, 0.3797], ["Ga", 0.1667, 0.3333, 0.3797], ["Ga", 0.3333, 0.6667, 0.3797], ["Ga", 0.3333, 0.1667, 0.3797], ["Ga", 0.5, 0.5, 0.3797], ["Ga", 0.6667, 0.8333, 0.3797], ["Ga", 0.5, 0.0, 0.3797], ["Ga", 0.6667, 0.3333, 0.3797], ["Ga", 0.8333, 0.6667, 0.3797], ["Ga", 0.8333, 0.1667, 0.3797], ["N", 0.1667, 0.6667, 0.3659], ["N", 0.3333, 1.0, 0.3659], ["N", 0.1667, 0.1667, 0.3659], ["N", 0.3333, 0.5, 0.3659], ["N", 0.5, 0.8333, 0.3659], ["N", 0.5, 0.3333, 0.3659], ["N", 0.6667, 0.6667, 0.3659], ["N", 0.8333, 1.0, 0.3659], ["N", 0.6667, 0.1667, 0.3659], ["N", 0.8333, 0.5, 0.3659], ["N", 0.0, 0.8333, 0.3659], ["N", 1.0, 0.3333, 0.3659], ["H", 0.3333, 1.0, 0.344], ["H", 0.1667, 0.1667, 0.344], ["H", 0.3333, 0.5, 0.344], ["H", 0.5, 0.8333, 0.344], ["H", 0.6667, 0.6667, 0.344], ["H", 0.6667, 0.1667, 0.344], ["H", 0.8333, 0.5, 0.344], ["H", 0.0, 0.8333, 0.344], ["H", 1.0, 0.3333, 0.344], ["Ga", 0.9995, 0.4983, 0.9987], ["Ga", 0.174, 0.8333, 0.9987], ["Ga", 0.0065, 0.0028, 0.004], ["Ga", 0.1679, 0.3321, 0.9998], ["Ga", 0.3356, 0.6713, 0.001], ["Ga", 0.333, 0.168, 0.0007], ["Ga", 0.5014, 0.497, 0.9997], ["Ga", 0.6711, 0.8343, 0.0005], ["Ga", 0.5026, 0.0023, 0.9977], ["Ga", 0.6638, 0.3316, 0.0007], ["Ga", 0.8361, 0.6663, 0.9987], ["Ga", 0.8381, 0.1618, 0.9992], ["N", 0.1655, 0.6645, 0.0136], ["N", 0.3367, 0.0015, 0.0133], ["N", 0.1702, 0.1702, 0.0158], ["N", 0.3356, 0.5021, 0.0128], ["N", 0.5053, 0.838, 0.0135], ["N", 0.5, 0.3329, 0.015], ["N", 0.6688, 0.6649, 0.013], ["N", 0.8365, 0.9985, 0.0153], ["N", 0.6709, 0.166, 0.0121], ["N", 0.8334, 0.4991, 0.0131], ["N", 0.0047, 0.8314, 0.0131], ["N", 0.0009, 0.3329, 0.0132], ["Ga", 0.1659, 0.6662, 0.0555], ["Ga", 0.3339, 0.0002, 0.0553], ["Ga", 0.1679, 0.168, 0.0567], ["Ga", 0.3336, 0.5001, 0.0553], ["Ga", 0.5011, 0.8348, 0.0555], ["Ga", 0.4998, 0.3334, 0.0562], ["Ga", 0.6671, 0.6663, 0.0553], ["Ga", 0.8333, 0.0001, 0.0565], ["Ga", 0.667, 0.166, 0.0549], ["Ga", 0.8335, 0.5, 0.0552], ["Ga", 0.0007, 0.8321, 0.0555], ["Ga", 0.0001, 0.3333, 0.0552], ["N", 0.0, 0.5, 0.0696], ["N", 0.1667, 0.8333, 0.0696], ["N", 0.0, 0.0, 0.0696], ["N", 0.1667, 0.3333, 0.0696], ["N", 0.3333, 0.6667, 0.0696], ["N", 0.3333, 0.1667, 0.0696], ["N", 0.5, 0.5, 0.0696], ["N", 0.6667, 0.8333, 0.0696], ["N", 0.5, 0.0, 0.0696], ["N", 0.6667, 0.3333, 0.0696], ["N", 0.8333, 0.6667, 0.0696], ["N", 0.8333, 0.1667, 0.0696], ["Ga", 0.0, 0.5, 0.1116], ["Ga", 0.1667, 0.8333, 0.1116], ["Ga", 0.0, 0.0, 0.1116], ["Ga", 0.1667, 0.3333, 0.1116], ["Ga", 0.3333, 0.6667, 0.1116], ["Ga", 0.3333, 0.1667, 0.1116], ["Ga", 0.5, 0.5, 0.1116], ["Ga", 0.6667, 0.8333, 0.1116], ["Ga", 0.5, 0.0, 0.1116], ["Ga", 0.6667, 0.3333, 0.1116], ["Ga", 0.8333, 0.6667, 0.1116], ["Ga", 0.8333, 0.1667, 0.1116], ["N", 0.1667, 0.6667, 0.1254], ["N", 0.3333, 1.0, 0.1254], ["N", 0.1667, 0.1667, 0.1254], ["N", 0.3333, 0.5, 0.1254], ["N", 0.5, 0.8333, 0.1254], ["N", 0.5, 0.3333, 0.1254], ["N", 0.6667, 0.6667, 0.1254], ["N", 0.8333, 1.0, 0.1254], ["N", 0.6667, 0.1667, 0.1254], ["N", 0.8333, 0.5, 0.1254], ["N", 0.0, 0.8333, 0.1254], ["N", 1.0, 0.3333, 0.1254], ["Ga", 0.1667, 0.6667, 0.1674], ["Ga", 0.3333, 1.0, 0.1674], ["Ga", 0.1667, 0.1667, 0.1674], ["Ga", 0.3333, 0.5, 0.1674], ["Ga", 0.5, 0.8333, 0.1674], ["Ga", 0.5, 0.3333, 0.1674], ["Ga", 0.6667, 0.6667, 0.1674], ["Ga", 0.8333, 1.0, 0.1674], ["Ga", 0.6667, 0.1667, 0.1674], ["Ga", 0.8333, 0.5, 0.1674], ["Ga", 0.0, 0.8333, 0.1674], ["Ga", 1.0, 0.3333, 0.1674], ["N", 0.0, 0.5, 0.1812], ["N", 0.1667, 0.8333, 0.1812], ["N", 0.0, 0.0, 0.1812], ["N", 0.1667, 0.3333, 0.1812], ["N", 0.3333, 0.6667, 0.1812], ["N", 0.3333, 0.1667, 0.1812], ["N", 0.5, 0.5, 0.1812], ["N", 0.6667, 0.8333, 0.1812], ["N", 0.5, 0.0, 0.1812], ["N", 0.6667, 0.3333, 0.1812], ["N", 0.8333, 0.6667, 0.1812], ["N", 0.8333, 0.1667, 0.1812], ["Ga", 0.0, 0.5, 0.2232], ["Ga", 0.1667, 0.8333, 0.2232], ["Ga", 0.0, 0.0, 0.2232], ["Ga", 0.1667, 0.3333, 0.2232], ["Ga", 0.3333, 0.6667, 0.2232], ["Ga", 0.3333, 0.1667, 0.2232], ["Ga", 0.5, 0.5, 0.2232], ["Ga", 0.6667, 0.8333, 0.2232], ["Ga", 0.5, 0.0, 0.2232], ["Ga", 0.6667, 0.3333, 0.2232], ["Ga", 0.8333, 0.6667, 0.2232], ["Ga", 0.8333, 0.1667, 0.2232], ["N", 0.1667, 0.6667, 0.237], ["N", 0.3333, 1.0, 0.237], ["N", 0.1667, 0.1667, 0.237], ["N", 0.3333, 0.5, 0.237], ["N", 0.5, 0.8333, 0.237], ["N", 0.5, 0.3333, 0.237], ["N", 0.6667, 0.6667, 0.237], ["N", 0.8333, 1.0, 0.237], ["N", 0.6667, 0.1667, 0.237], ["N", 0.8333, 0.5, 0.237], ["N", 0.0, 0.8333, 0.237], ["N", 1.0, 0.3333, 0.237], ["H", 0.3333, 1.0, 0.2589], ["H", 0.1667, 0.1667, 0.2589], ["H", 0.3333, 0.5, 0.2589], ["H", 0.5, 0.8333, 0.2589], ["H", 0.6667, 0.6667, 0.2589], ["H", 0.6667, 0.1667, 0.2589], ["H", 0.8333, 0.5, 0.2589], ["H", 0.0, 0.8333, 0.2589], ["H", 1.0, 0.3333, 0.2589], ["O", 0.5345, 0.8202, 0.8637], ["O", 0.7057, 0.5382, 0.7223], ["O", 0.5562, 0.0638, 0.7007], ["O", 0.7174, 0.8555, 0.9623], ["O", 0.6411, 0.4358, 0.8192], ["In", 0.7613, 0.1173, 0.7985], ["In", 0.6572, 0.0099, 0.6632], ["O", 0.9779, 0.4757, 0.959], ["O", 0.7877, 0.289, 0.9203], ["O", 0.6223, 0.6351, 0.7868], ["O", 0.3469, 0.1857, 0.6389], ["In", 0.9929, 0.3145, 0.9375], ["In", 0.9963, 0.0092, 0.8868], ["O", 0.6268, 0.3295, 0.9616], ["O", 0.4579, 0.5844, 0.8311], ["In", 0.4857, 0.183, 0.7738], ["O", 0.8175, 0.8523, 0.7508], ["Be", 0.5168, 0.8566, 0.8977], ["In", 0.65, 0.8575, 0.7317], ["In", 0.7546, 0.1931, 0.7214], ["O", 0.1509, 0.1449, 0.9161], ["O", 0.9138, 0.4228, 0.8467], ["O", 0.8084, 0.1957, 0.6428], ["O", 0.9724, 0.4923, 0.6439], ["O", 0.2498, 0.3101, 0.8068], ["Be", 0.346, 0.8405, 0.9469], ["In", 0.8057, 0.4779, 0.937], ["Be", 0.4756, 0.8855, 0.7778], ["In", 0.1771, 0.3086, 0.7673], ["In", 0.3501, 0.6998, 0.837], ["O", 0.289, 0.4737, 0.9074], ["O", 0.708, 0.304, 0.7518], ["Be", 0.8948, 0.0122, 0.764], ["Be", 0.5148, 0.6601, 0.8018], ["O", 0.6015, 0.2392, 0.8745], ["O", 0.5789, 0.735, 0.9115], ["In", 0.3209, 0.3087, 0.897], ["O", 0.3144, 0.892, 0.8473], ["O", 0.4651, 0.862, 0.744], ["In", 0.485, 0.6324, 0.6653], ["In", 0.1337, 0.9003, 0.8325], ["Be", 0.9538, 0.4993, 0.6965], ["O", 0.3211, 0.6339, 0.6434], ["O", 0.2985, 0.835, 0.7013], ["O", 0.8328, 0.3476, 0.6901], ["O", 0.3472, 0.7029, 0.9619], ["O", 0.0671, 0.8356, 0.7392], ["O", 0.6373, 0.0164, 0.8974], ["In", 0.1978, 0.7738, 0.8867], ["O", 0.6411, 0.8275, 0.6446], ["Be", 0.6826, 0.9807, 0.8651], ["O", 0.5114, 0.3375, 0.6859], ["Be", 0.2089, 0.3059, 0.7051], ["Be", 0.2094, 0.862, 0.6783], ["In", 0.4513, 0.1369, 0.6722], ["O", 0.0931, 0.504, 0.7045], ["O", 0.9053, 0.8813, 0.6886], ["Be", 0.9223, 0.0271, 0.6954], ["O", 0.859, 0.1312, 0.9604], ["O", 0.4596, 0.7643, 0.7969], ["Be", 0.4781, 0.3232, 0.9505], ["O", 0.4806, 0.9913, 0.9578], ["In", 0.599, 0.6636, 0.8678], ["Be", 0.71, 0.8193, 0.9303], ["In", 0.8224, 0.7836, 0.7983], ["O", 0.1309, 0.5358, 0.8161], ["O", 0.0191, 0.3263, 0.8936], ["In", 0.5002, 0.093, 0.8413], ["Be", 0.1752, 0.4337, 0.8821], ["Be", 0.9841, 0.6618, 0.6566], ["O", 0.7841, 0.0726, 0.7547], ["In", 0.164, 0.1433, 0.6581], ["O", 0.2242, 0.3416, 0.8607], ["O", 0.8588, 0.9898, 0.8017], ["O", 0.5107, 0.4361, 0.8724], ["Be", 0.0677, 0.5629, 0.8457], ["Be", 0.9342, 0.0622, 0.8331], ["In", 0.5776, 0.1373, 0.9248], ["Be", 0.5941, 0.3685, 0.8896], ["O", 0.3253, 0.1995, 0.9622], ["O", 0.211, 0.5066, 0.7614], ["Be", 0.9792, 0.3718, 0.8197], ["O", 0.8687, 0.6983, 0.6431], ["O", 0.4957, 0.4809, 0.9595], ["In", 0.8774, 0.7295, 0.7187], ["Be", 0.1488, 0.2797, 0.8324], ["In", 0.4314, 0.3717, 0.8296], ["Be", 0.649, 0.503, 0.7885], ["O", 0.8643, 0.9138, 0.9217], ["O", 0.5417, 0.5076, 0.6418], ["O", 0.8374, 0.0088, 0.862], ["O", 0.1636, 0.7032, 0.7697], ["Be", 0.1621, 0.5768, 0.7842], ["In", 0.4134, 0.5909, 0.939], ["Be", 0.8127, 0.3382, 0.6557], ["In", 0.1817, 0.0483, 0.7297], ["O", 0.1911, 0.5883, 0.869], ["In", 0.2375, 0.6692, 0.7301], ["O", 0.8614, 0.6687, 0.9585], ["In", 0.0284, 0.8538, 0.941], ["O", 0.5382, 0.6697, 0.7085], ["O", 0.4892, 0.0097, 0.6428], ["Be", 0.9089, 0.8441, 0.6566], ["O", 0.0537, 0.1013, 0.7566], ["O", 0.027, 0.8243, 0.7952], ["O", 0.3708, 0.83, 0.9122], ["O", 0.673, 0.3465, 0.6433], ["O", 0.6904, 0.0974, 0.8419], ["O", 0.1947, 0.835, 0.9587], ["O", 0.3924, 0.1615, 0.8161], ["O", 0.2303, 0.0173, 0.6853], ["In", 0.8159, 0.2533, 0.8762], ["Be", 0.4192, 0.9564, 0.7218], ["In", 0.4908, 0.4548, 0.7195], ["O", 0.539, 0.0361, 0.7914], ["O", 0.0817, 0.8653, 0.8983], ["O", 0.3006, 0.4362, 0.6873], ["O", 0.7792, 0.0233, 0.6994], ["O", 0.3694, 0.0524, 0.7408], ["O", 0.7503, 0.5035, 0.8946], ["O", 0.4874, 0.2878, 0.917], ["Be", 0.6958, 0.4477, 0.7483], ["O", 0.0385, 0.6909, 0.8505], ["Be", 0.1738, 0.1748, 0.9504], ["O", 0.2881, 0.291, 0.7313], ["In", 0.1465, 0.4667, 0.6638], ["O", 0.5382, 0.39, 0.7639], ["In", 0.8091, 0.5455, 0.8502], ["Be", 0.5833, 0.4082, 0.6575], ["O", 0.1413, 0.795, 0.6475], ["O", 0.9662, 0.641, 0.69], ["Be", 0.8152, 0.4015, 0.7763], ["O", 0.9866, 0.9825, 0.6394], ["O", 0.7821, 0.7203, 0.8443], ["O", 0.0276, 0.0205, 0.964], ["O", 0.8019, 0.5346, 0.7746], ["Be", 0.0815, 0.7814, 0.7686], ["O", 0.132, 0.3018, 0.6396], ["O", 0.0733, 0.1635, 0.6964], ["O", 0.9932, 0.2345, 0.8268], ["O", 0.0707, 0.0407, 0.8439], ["O", 0.1593, 0.3112, 0.9602], ["Be", 0.8693, 0.9954, 0.9528], ["O", 0.884, 0.335, 0.7924]]}, "definitions": "The barrier for holes is the channel's valence edge less the insulator's, and that for electrons is the insulator's conduction edge less the channel's. By our own rule, the glass's valence edge passes over one filled level for every 20 anions, which in oxides usually puts it 0.2 to 0.7 eV under the highest, and with nitrogen can put it further. Its conduction edge passes over up to as many empty levels that are spread over fewer than ten atoms.", "run_times": ["r²SCAN and HSE06 on the channel's crystal (4 atoms): 11 s on 16 vCPUs (Intel Xeon).", "melt, quench and vibrations of the glass with PET-MAD, 6 runs (126 atoms): 3,233 to 3,414 s each on 4 vCPUs (AMD EPYC).", "r²SCAN relaxation of the glass in the DFT code, 6 runs (126 atoms): 180 to 703 s each on 16 vCPUs (AMD EPYC, Intel Xeon).", "levels of the glass in the DFT code, once with HSE06 and twice with dielectric-dependent PBE0, 6 runs (126 atoms): 231 to 621 s each on 16 vCPUs (AMD EPYC, Intel Xeon).", "melt and quench of the insulator on the channel with PET-MAD, 10 runs (312 atoms): 873 to 2,025 s each on 16 vCPUs (AMD EPYC, Intel Xeon).", "r²SCAN relaxation of the stack in the DFT code, 10 runs (402 atoms): 363 to 911 s each on 16 vCPUs (AMD EPYC, Intel Xeon)."]}